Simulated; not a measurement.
{"formula": "LuC2", "space_group": "I4/mmm", "property": "relaxed structure and ground state", "method": {"name": "LAK", "program": "VASP 6.6.1", "in_general": "The crystal is relaxed with density functional theory in VASP, a plane-wave PAW code, using LAK, a meta-GGA functional, with spin. DFT starts from a learned potential's guess (PET-MAD or PET-OMat) where that lies near the starting structure, and from the starting structure too where the guess goes far. A few collinear magnetic orders are tried wherever a moment survives, and the relaxation keeps the starting symmetry unless such an order lowers it. All this is at 0 K, for perfectly ordered crystals, without zero-point energy, spin–orbit coupling, a Hubbard U or long-range dispersion forces. VASP gives the energies, forces and stresses, and our own optimiser moves the atoms and the cell, with the stress corrected for the finite cutoff."}, "values": {"volume_Å3_per_atom": 13.1, "density_g_per_cm3": 8.41, "formation_energy_eV_per_atom": -0.178, "band_gap_eV": 0.0, "magnetic_order": "none"}, "structure": {"cell": {"a": 3.596, "c": 6.081}, "sites": [["Lu", "2a", 0, 0, 0], ["C", "4e", 0, 0, 0.393]], "relaxed_in": "LAK", "starting_structure": "a calculated one from the Materials Project", "before_relaxation": {"space_group": "I4/mmm", "cell": {"a": 3.566, "c": 6.058}, "sites": [["Lu", "2a", 0, 0, 0], ["C", "4e", 0, 0, 0.3921]]}}, "notes_on_the_results": {"notes": ["Relaxed LuC₂: space group I4/mmm, 3 atoms in the primitive cell, 13.10 Å³ per atom, 8.41 g/cm³", "Neighbours: Lu has 10 C (2 at 2.39 and 8 at 2.62 Å) and 4 Lu at 3.60 Å. C has 1 C at 1.30 Å and 5 Lu (1 at 2.39 and 4 at 2.62 Å).", "Formation energy: −0.178 eV per atom, from hcp Lu (space group P6_3/mmc, ferromagnetic in LAK, unlike the real metal) and graphite (space group P6_3/mmc).", "Magnetism: no moments. No lower state came from starting with parallel spins.", "Band gap (LAK): none, so it is a metal. The density of states at the Fermi level, averaged over about 0.1 eV, is 0.23 per eV per atom."]}, "run_times": {"this_calculation": ["VASP, LAK single point, 3 runs (3 atoms, light settings): from 29 s (600 k-points) to 58 s (600 k-points, spin-polarised) on 4 vCPUs (Intel Xeon), summing to 2.0 min.", "The learned potential PET-OMat, finite-difference Hessian to precondition DFT's relaxation, 2 runs (3 atoms): 13 to 14 s each on 4 vCPUs (AMD EPYC).", "VASP, LAK relaxation (3 atoms, 576 k-points, 3 steps): 2.3 min on 4 vCPUs (Intel Xeon).", "VASP, LAK relaxation (3 atoms, 15×15×15 k-mesh, 4 steps): 4.7 min on 16 vCPUs (AMD EPYC).", "VASP, LAK single point with band energies (3 atoms, 1,152 k-points, bands at 307 k-points): 3.0 min on 4 vCPUs (Intel Xeon).", "Together these used 1.8 vCPU-hours."]}}